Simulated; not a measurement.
{"formula": "MnGeOS", "space_group": "P4/nmm", "property": "magnetic ground state among collinear orders", "method": {"name": "r²SCAN", "program": "dft", "known_error": "On metals of V to Ni other than oxides and halides in our tests, it told rightly whether a magnet has a net moment or is an antiferromagnet in 82 of 96, made strong magnets' net moments 14% too large on average, and gave moments to 13 of 22 that have no magnetic order. Its competing phases and elements may have used one too. Put on one zero, their energies agreed within 0.13 meV per atom in nine of ten, but about one magnetic run in fifty ended in another state."}, "notes": ["The moments are spins alone, and a site's is that within a sphere whose radius is about 0.4 of its atom's shortest bond.", "Without a U, r²SCAN can turn an insulating sulfide or selenide with moments into a metal, as r²SCAN did GaV₄S₈ in our tests, though most such metals had no gap in HSE06 either.", "r²SCAN can give a metal moments that are too large, or that the real one lacks, and can choose the wrong order."], "caution": "Some of these results are doubtful; see the notes after them.", "values": {"magnetic_order": "antiferromagnetic", "kind_of_order_is_decided_in_this_method": true, "net_moment_μB_per_formula_unit": 0.0, "site_moments_μB": {"Mn": [3.82, -3.82]}, "list_of_orders": [{"order": "the ground state's order (spins opposed in all of the Mn–Mn pairs at 2.93 Å, none at 3.96 Å and none at 8.06 Å)", "energy_meV_per_magnetic_atom": -44}, {"order": "spins opposed in all of the Mn–Mn pairs at 2.93 Å, none at 3.96 Å and all at 8.06 Å", "energy_meV_per_magnetic_atom": -23}, {"order": "spins opposed in none of the Mn–Mn pairs at 2.93 Å, none at 3.96 Å and all at 8.06 Å", "energy_meV_per_magnetic_atom": -0.2}, {"order": "parallel spins", "energy_meV_per_magnetic_atom": 0}, {"order": "spins opposed in half of the Mn–Mn pairs at 2.93 Å, all at 3.96 Å and half at 8.06 Å", "energy_meV_per_magnetic_atom": 14.7}]}, "structure": {"origin_choice": 2, "cell": {"a": 3.991, "c": 8.235}, "sites": [["Mn", "2c", 0.25, 0.25, 0.0426], ["Ge", "2c", 0.25, 0.25, 0.6485], ["O", "2a", 0.75, 0.25, 0], ["S", "2c", 0.25, 0.25, 0.3604]], "relaxed_in": "r²SCAN", "starting_structure": "a calculated one from the Open Quantum Materials Database"}, "ground_state": {"method": "r²SCAN", "program": "dft", "energy_above_hull_meV_per_atom": 304}, "notes_on_the_results": {"notes": ["By their coarse meshes of k-points, the list's energies can be several meV off.", "Another structure of this formula, one from OQMD in space group Pca2_1, lies 146 meV per atom below the crystal.", "Spins are opposed in all of the Mn–Mn pairs at 2.91 Å and in none at 3.99 Å. The pairs that O bridges at over 140° are Mn–O–Mn at 3.99 Å (160°), all parallel.", "This is the lowest state found from seven collinear starts. The list's distances and energies, per Mn, are from rougher runs with fewer k-points, on the structure relaxed from parallel spins. With the two compared states relaxed and with the full k-points, this state lies 51 meV per Mn below parallel spins. The list leaves out further states, from +0.5 up."]}}